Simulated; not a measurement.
{"formula": "Ag4TeSe", "space_group": "Amm2", "property": "electric field gradients and quadrupole couplings", "method": {"name": "r²SCAN", "program": "dft", "known_error": "In our tests on 74 crystals, 83 quadrupole couplings of various elements lay typically 10% from the measured ones, and within 25% four times in five, though small ones can be far off."}, "notes": ["The gradients are for atoms at rest. Vzz is the tensor's principal value of largest size.", "Spin–orbit coupling is left out, which can move the gradients at and beside Te. In our tests it moved some heavy elements' by next to nothing, and Bi's in Bi₂Se₃ by over half.", "The remaining notes are on the crystal's structure and ground state.", "r²SCAN puts Cu's and Ag's filled d levels too high, so such a compound's gap is typically 0.6 to 1.1 eV too narrow, and can close."], "caution": "Some of these results are doubtful; see the notes after them.", "structure": {"cell": {"a": 6.393, "b": 7.078, "c": 6.038}, "sites": [["Ag", "8f", 0.2612, 0.203, 0], ["Te", "2a", 0, 0, 0.3093], ["Se", "2b", 0.5, 0, 0.7032]], "relaxed_in": "r²SCAN", "starting_structure": "a calculated one from the Alexandria database"}, "values": {"sites": {"Ag": {"Vzz_1e21_V_per_m2": 3.97, "asymmetry": 0.2, "Vzz_axis": "at 87° to its shortest bond (to Se)"}, "Te": {"Vzz_1e21_V_per_m2": -6.45, "asymmetry": 0.23}, "Se": {"Vzz_1e21_V_per_m2": 7.41, "asymmetry": 1.0}}}, "ground_state": {"method": "r²SCAN", "program": "dft", "energy_above_hull_meV_per_atom": 30, "magnetic_order": "none"}, "notes_on_the_results": {"notes": ["By Löwdin's projections, Ag's d orbitals hold 9.91 electrons, and dxy + dx²−y² − (dxz + dyz)/2 − dz² is −0.02, with z along the axis of Vzz. These counts move charge from anions to cations, so they compare only between sites with like neighbours, and to about 0.03 electron. A positive imbalance makes Vzz more positive, but uneven p orbitals, which aren't counted, often outweigh it.", "At Te and Se, a coarser mesh of k-points may change the gradient by up to a quarter, or by 0.04 × 10²¹ V/m² where it is small.", "Where the asymmetry is near 1, Vzz's sign and axis say little."]}, "run_times": {"this_property": ["r²SCAN single point with electric field gradients, 2 runs (6 atoms): 15 s (1,452 k-points) and 25 s (3,168 k-points) on 16 vCPUs (AMD EPYC).", "r²SCAN single point (6 atoms, 640 k-points): 35 s on 4 vCPUs (AMD EPYC).", "Together these used 13 vCPU-minutes."]}}